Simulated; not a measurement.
{"material": "amorphous Ga₆₅Al₂₉Sn₆ oxide", "nominal_atomic_percent": {"Al": 11.46, "Ga": 25.69, "O": 60.47, "Sn": 2.37}, "how_its_cells_were_made": "The learned potential PET-MAD-S 1.6 cooled 6 melts of about 100 atoms (starting temperature 3100 to 3800 K) at 67 to 210 K/ps, with its pressure corrected to DFT's, to 45% of their starting temperature, and then to 300 K in a few ps. VASP, in r²SCAN+rVV10 without spin, then relaxed each glass's atoms and volume at 0 K. Springs kept the hot anions from pairing. So fast a quench leaves more disorder than a real glass has, and the composition may really crystallise or unmix.", "cell": "Number 6 of 6. One cell's values scatter about the glass's.", "atoms_in_the_cell": {"Al": 12, "Ga": 26, "O": 61, "Sn": 2}, "structure": {"method": "A learned potential's quench, last relaxed in r²SCAN+rVV10 by our DFT code.", "cubic_cell_side_angstrom": 10.45, "positions_angstrom": {"Al": [[9.05, 7.3, 9.18], [7.19, 0.08, 9.91], [3.8, 0.78, 3.4], [0.17, 4.09, 3.79], [9.0, 2.42, 0.38], [4.4, 1.41, 0.26], [7.51, 2.22, 7.92], [10.11, 2.3, 6.45], [7.23, 8.39, 3.62], [2.32, 8.99, 2.71], [7.97, 7.54, 6.34], [5.75, 2.72, 4.9]], "Ga": [[5.63, 5.7, 4.07], [5.1, 4.7, 7.27], [10.17, 9.63, 7.41], [7.96, 8.06, 1.04], [9.93, 5.45, 6.48], [3.15, 3.71, 9.48], [4.97, 0.05, 7.57], [2.12, 2.73, 1.57], [10.05, 8.56, 4.06], [5.76, 7.52, 8.97], [4.7, 8.23, 1.61], [2.33, 6.25, 7.94], [2.25, 9.85, 5.69], [10.41, 4.01, 8.75], [6.2, 4.22, 9.88], [3.24, 9.08, 9.24], [7.52, 3.71, 2.45], [1.12, 1.18, 9.29], [2.91, 2.19, 6.3], [7.13, 0.89, 2.21], [5.13, 8.1, 6.12], [1.21, 7.72, 0.34], [0.44, 1.12, 3.97], [2.43, 5.74, 2.18], [9.59, 5.31, 1.09], [10.11, 10.04, 1.13]], "O": [[10.16, 10.15, 3.03], [3.85, 0.33, 9.4], [8.21, 10.0, 0.99], [2.85, 4.34, 1.13], [9.98, 8.41, 10.27], [1.49, 9.41, 1.17], [2.35, 2.19, 10.23], [4.13, 1.96, 4.74], [1.19, 10.01, 8.47], [8.99, 3.28, 7.53], [3.86, 6.04, 3.67], [0.93, 2.65, 2.98], [9.06, 8.17, 7.63], [4.08, 9.56, 2.75], [6.47, 3.69, 8.13], [1.81, 4.82, 8.92], [2.97, 7.48, 1.73], [6.38, 2.41, 3.3], [6.8, 1.99, 6.12], [5.98, 9.81, 6.09], [5.58, 4.4, 5.44], [6.98, 10.2, 3.62], [7.57, 3.8, 0.53], [8.18, 1.59, 9.55], [3.37, 8.37, 5.41], [2.2, 0.07, 3.87], [1.16, 6.43, 6.49], [1.33, 7.9, 3.74], [7.27, 8.52, 9.63], [4.63, 8.3, 10.28], [8.74, 6.27, 5.48], [3.34, 0.44, 6.77], [10.12, 3.79, 0.1], [6.4, 7.98, 2.07], [3.78, 6.09, 6.75], [0.49, 9.34, 5.75], [6.39, 0.71, 8.41], [4.49, 8.65, 7.87], [3.69, 3.35, 7.5], [0.02, 3.93, 5.55], [0.8, 2.45, 8.0], [6.49, 7.16, 7.22], [8.39, 8.84, 5.14], [5.22, 5.68, 9.14], [4.76, 3.07, 10.17], [6.18, 7.39, 4.69], [8.54, 2.05, 2.03], [1.49, 5.24, 3.73], [0.75, 6.21, 1.22], [9.04, 0.63, 7.11], [6.49, 5.18, 2.64], [9.29, 1.63, 4.84], [3.59, 1.61, 1.89], [1.26, 1.63, 5.67], [2.16, 7.6, 9.19], [9.77, 5.77, 8.36], [8.4, 6.42, 0.19], [10.44, 1.2, 0.32], [9.27, 4.56, 2.75], [5.97, 0.67, 0.74], [8.78, 7.86, 2.81]], "Sn": [[7.75, 0.35, 5.45], [2.45, 6.58, 4.97]]}}, "density": {"method": "The volume that VASP's r²SCAN+rVV10 gave after the learned potential's quench.", "known_error": "It was 4% from the measured density (root mean square) in 45 oxide glasses and dense films.", "g_per_cm3": 4.87}, "thermal_conductivity": {"method": "Calculated by the harmonic theory of Allen and Feldman, in r²SCAN+rVV10 without spin, by our plane-wave PAW DFT code. That relaxed the cell's atoms again at its volume, to 0.003 eV/Å, and found its force constants by perturbation theory, at 500 eV and Γ. They were interpolated to 4×4×4 wavevectors, with the long-ranged forces of the Born charges. A mode's diffusivity sums its couplings to the others by the heat flux, and we gave that sum's delta function a Gaussian's standard deviation of 1.3 meV, which is four spacings of the lower half of the modes. The modes have Bose–Einstein statistics, and the structure is frozen at every temperature. Anharmonicity, the long free paths of sound waves, any electrons' heat and a film's interfaces are left out.", "known_error": "It usually reads low, and it failed its check on films. For about 55 bulk oxide glasses at room temperature, it gave a median 0.8 of the measured value, and 0.65 to 1.1 for eight in ten. About a quarter of those were measured as diffusivities, which we multiplied by our own heat capacities. For 19 oxide and nitride films the median was 0.8 too, but that range was 0.5 to 1.6, and it predicted the changes between one laboratory's films no better than assuming none. In–Zn and In–Ga–Zn oxides read 0.45 to 0.75, and no oxide of Hf or Zr could be checked. Other temperatures are nearly unchecked, and the cold values can be much lower still, as Si₃N₄'s was at 100 K.", "cautions": ["Some of these results are doubtful; see the notes after them."], "at_300_k_w_per_m_k": 0.981, "along_x_y_and_z_at_300_k_w_per_m_k": [0.973, 0.929, 1.04], "by_temperature_w_per_m_k": {"100 K": 0.485, "150 K": 0.679, "200 K": 0.814, "250 K": 0.911, "300 K": 0.981, "400 K": 1.07, "500 K": 1.12, "600 K": 1.15}, "notes_on_the_results": {"cautions": ["In this cell, some interpolated modes away from Γ are imaginary, and are left out."]}}, "dielectric_response": {"method": "Perturbation theory in r²SCAN+rVV10 by our DFT code, on a shifted 2×2×2 mesh, with the ions' part from the harmonic modes at Γ. One soft mode can dominate that part in a cell.", "known_error": "These weren't themselves checked against measurements. In 356 oxide cells both constants were a median 2% above those of a method in VASP, whose static constant erred by about 25% against measured oxides. That one was 1.6 to 1.8 times too high for five of nine films with much La or Zr, and only 0.4 to 0.6 of the four highest measured constants, those of Nb₂O₅, SrTa₂O₆, LaLuO₃ and a bismuth borate.", "electronic_dielectric_constant": 3.44, "static_dielectric_constant": 12.3, "mean_born_charges_e": {"Al": 2.9, "Ga": 2.95, "O": -1.96, "Sn": 3.94}}, "notes_on_the_results": {"remarks": ["1 of the 6 melts showed Bragg peaks at first, and ended amorphous only when cooled again, faster."]}, "run_times": ["r²SCAN+rVV10 relaxation, perturbation theory with a field and Allen–Feldman sums in our DFT code (101 atoms): 506 s on 16 vCPUs (AMD EPYC)."]}